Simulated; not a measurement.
{"formula": "Ca6MnN5", "space_group": "P6_3/mcm", "property": "relaxed structure and formation energy", "method": {"name": "r²SCAN", "program": "dft", "known_error": "On compounds other than oxides and halides in our tests, it missed measured formation enthalpies by 0.06 eV per atom and volumes by 1.6% on average. Its competing phases and elements may have used any of our builds. Put on one zero, their energies agreed within 0.13 meV per atom in nine of ten, but about one magnetic run in fifty ended in another state."}, "notes": ["A learned potential took the relaxation's first steps, and DFT finished it. No distortion of lower symmetry was looked for, except any that an order of spins or orbitals brings, so the crystal may be unstable against one.", "The hull is built from a list of measured and predicted phases of these elements, in the same method. Most of those were relaxed by a learned potential and then loosely by DFT, which in a few left the potential's cell as it was.", "In our tests the cohesive energies of 22 transition metals missed by 0.4 eV per atom on average, and a compound carries its elements' errors in proportion.", "A label such as N1 counts that element's sites, in the structure's order.", "The formation energy is relative to fcc Ca, antiferromagnetic δ-Mn (lower in r²SCAN than its usual form) and N₂ molecules.", "Our list of phases has no other structure of this formula, so none was compared.", "Its gap is called direct or indirect in the zone of the magnetic cell, which is twice as large as the crystal's primitive cell and folds its bands.", "r²SCAN can choose the wrong magnetic order, or give one to a crystal that really has none."], "caution": "Some of these results are doubtful; see the notes after them.", "structure": {"cell": {"a": 6.193, "c": 12.26}, "sites": [["Ca", "12k", 0.396, 0, 0.1189], ["Mn", "2a", 0, 0, 0.25], ["N", "4d", "1/3", "2/3", 0], ["N", "6g", 0.7142, 0, 0.25]], "relaxed_in": "r²SCAN", "before_relaxation": {"source": "a calculated one from the Materials Project", "space_group": "P6_3/mcm", "cell": {"a": 6.206, "c": 12.295}, "sites": [["Ca", "12k", 0.3947, 0, 0.1189], ["Mn", "2a", 0, 0, 0.25], ["N", "4d", "1/3", "2/3", 0], ["N", "6g", 0.714, 0, 0.25]]}}, "values": {"formation_energy_eV_per_atom": -1.025, "energy_above_hull_meV_per_atom": 0, "cohesive_energy_eV_per_atom": 4.33, "band_gap_eV": 1.32, "gap_is_direct": true, "least_direct_gap_eV": 1.32, "density_g_per_cm3": 2.98, "volume_Å3_per_atom": 16.97, "magnetic_order": "antiferromagnetic", "kind_of_order_is_decided_in_this_method": true, "net_moment_μB_per_formula_unit": 0.0, "dimensions_of_bonding": 3, "is_polar": false, "nearest_neighbours_Å": {"Mn–N": 1.77, "Ca–N": 2.4}, "neighbours": {"Ca": "5 N (2 at 2.40, 1 at 2.54 and 2 at 2.72 Å) [CaN₅ square pyramid]", "Mn": "3 N at 1.77 Å [MnN₃ trigonal plane]", "N1": "6 Ca at 2.40 Å", "N2": "1 Mn at 1.77 Å and 6 Ca (2 at 2.54 and 4 at 2.72 Å)"}, "shortest_distances_of_other_pairs_Å": {"Ca–Mn": 2.93, "Ca–Ca": 3.19}, "lowest_mixture_of_other_formulas": [{"formula": "Ca3MnN3", "space_group": "Cmcm", "share_of_atoms": 0.583, "formation_energy_eV_per_atom": -1.044, "structure_is_from": "the Materials Project"}, {"formula": "Ca3N2", "space_group": "Ia-3", "share_of_atoms": 0.417, "formation_energy_eV_per_atom": -0.953, "structure_is_from": "the Materials Project"}], "energy_above_that_mixture_meV_per_atom": -19}, "notes_on_the_results": {"notes": ["Through its 5 N, Ca shares a face with 1 Ca, edges with 5 Ca and 1 Mn, and corners with 12 Ca (Ca–N–Ca 103 to 164°) and 1 Mn. Through its 3 N, Mn shares edges with 6 Ca, and corners with 6 Ca.", "The relaxed crystal is itself among the listed phases, one from the Materials Project, and the Materials Project or the COD lists a sample in its space group.", "Without a U, the gap in r²SCAN of a compound with moments on an open d shell can be several times too narrow."]}, "run_times": {"relaxation_and_ground_state": ["The learned potential PET-OMat, first guess at the structure, which DFT may not use (24 atoms): 7 s on 4 vCPUs (AMD EPYC).", "r²SCAN single point, 4 runs (24 atoms, 32 k-points): from 12 s (light settings) to 26 s (spin-polarised, light settings) on 4 vCPUs (AMD EPYC), summing to 74 s.", "r²SCAN single point, 6 runs (spin-polarised): from 9 s (48 atoms, 16 k-points, light settings) to 38 s (48 atoms, 54 k-points) on 16 vCPUs (AMD EPYC), summing to 1.9 min.", "r²SCAN relaxation (24 atoms, 32 k-points, spin-polarised, 5 steps): 17 s on 16 vCPUs (AMD EPYC).", "r²SCAN single point with band energies, 2 runs (48 atoms, 54 k-points, spin-polarised): 36 s (bands at 4 k-points) and 76 s (bands at 48 k-points) on 16 vCPUs (AMD EPYC).", "Together these used 70 vCPU-minutes."]}}